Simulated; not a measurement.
{"formula": "Sr3Cu2O5", "space_group": "Immm", "property": "lattice thermal conductivity", "of": {"temperature_K": 300}, "method": {"name": "the phonons' Boltzmann equation with three-phonon, four-phonon and isotope scattering but none by spins, and wave-like tunnelling between branches, on forces from r²SCAN", "program": "The DFT code, phono3py 4.13 and FourPhonon 1.3, with our own scripts for the force constants", "known_error": "In our test of r²SCAN near 300 K on 44 crystals that are bonded in three dimensions, it lay typically 13% above single crystals' measured values and 50% above polycrystals', and one in ten was off by a factor of 2. None of those was a metal or a magnet, or held hydrogen."}, "notes": ["The crystal is taken as perfectly ordered, and any mixing of its elements on one kind of site, as in a solid solution, would usually lower the conductivity, and greatly if their masses differ widely.", "The conductivity is a mean over directions, for the perfect lattice as it is at 0 K, whether or not that survives to this temperature.", "The force constants were fitted to the forces in 64 randomly displaced supercells, with Born charges found by perturbation theory with PBEsol+U, on the crystal as relaxed in that, with a U of 7 eV on Cu.", "The strongest bonds set the cubic forces' share, which says little of a loosely held atom.", "The carriers' medians are weighted by the heat that each mode carries, and that of the free path needn't be the product of the other two. These medians follow whichever modes still carry the heat, so more scattering can raise them.", "Branches are counted from the lowest at each wavevector.", "The phonons' mesh has 1,014 wavevectors, and a listed mode's share of the heat is that of all its equivalent wavevectors together. The modes nearest Γ also stand for the longer waves that the mesh misses, so their shares, and those of the lowest frequencies, depend on the mesh.", "Tunnelling between branches is in the conductivity, and is left out of the shares of the heat and of the medians.", "The grains' walls are taken to scatter every phonon. The values by axis within one grain have the bulk crystal's tunnelling.", "An element's sites are numbered in the order in which the structure lists them.", "The heat capacity and the diffusivity too are the vibrations' alone.", "Wavevectors q are in the reciprocal axes of the conventional cell.", "The remaining notes are on the crystal's structure and ground state.", "r²SCAN can choose the wrong magnetic order, or give one to a crystal that really has none."], "caution": "The crystal's structure or ground state is in some doubt; see the notes after the results.", "structure": {"cell": {"a": 3.483, "b": 3.917, "c": 20.451}, "sites": [["Sr", "2a", 0, 0, 0], ["Sr", "4i", 0, 0, 0.186], ["Cu", "4i", 0, 0, 0.4043], ["O", "2c", 0.5, 0.5, 0], ["O", "4i", 0, 0, 0.3091], ["O", "4j", 0.5, 0, 0.0954]], "relaxed_in": "r²SCAN", "starting_structure": "a calculated one, made by putting other elements into a structure from the Materials Project or the Crystallography Open Database and relaxing it with the learned potential PET-OMat"}, "values": {"conductivity_W_per_m_K": 7.3, "conductivity_by_axis_W_per_m_K": {"a": 6.1, "b": 9.2, "c": 6.7}, "isotopically_pure_conductivity_W_per_m_K": 7.4, "conductivity_in_100_nm_grains_W_per_m_K": 4.9, "conductivity_by_axis_within_one_100_nm_grain_W_per_m_K": {"a": 4.6, "b": 6.3, "c": 3.8}, "frequency_below_which_heat_is_carried_in_100_nm_grains_cm-1": {"50%": 103, "90%": 268}, "percent_of_heat_by_the_lowest_three_branches_in_100_nm_grains": 50, "lattice_thermal_diffusivity_mm2_per_s": 2.9, "isochoric_heat_capacity_MJ_per_m3_K": 2.55, "heat_carriers": {"median_free_path_nm": 28, "median_speed_km_per_s": 3.2, "median_lifetime_ps": 7.9, "percent_of_heat_capacity_that_carries_half_the_heat": 1.0}, "frequency_below_which_heat_is_carried_cm-1": {"50%": 77, "90%": 218}, "percent_of_heat_by_frequency_cm-1": {"0 to 50": 33, "50 to 100": 31, "100 to 150": 18, "150 to 200": 6, "200 to 250": 5, "250 to 300": 2, "300 to 350": 2, "over 350": 4}, "percent_of_heat_by_branch": {"1": 14, "2": 32, "3": 19, "4": 6, "5": 5, "6": 3, "7 to 30": 21}, "modes_that_carry_the_most_heat": [{"branch": 2, "at": "q = (0, 0, 1/3)", "equivalent_wavevectors": 2, "frequency_cm-1": 22, "speed_km_per_s": 3.9, "lifetime_ps": 360, "percent_of_heat": 6.9}, {"branch": 2, "at": "q = (0, 1/13, 0)", "equivalent_wavevectors": 2, "frequency_cm-1": 26, "speed_km_per_s": 3.9, "lifetime_ps": 240, "percent_of_heat": 6.0}, {"branch": 3, "at": "q = (0, 1/13, 1/3)", "equivalent_wavevectors": 4, "frequency_cm-1": 57, "speed_km_per_s": 6.5, "lifetime_ps": 27, "percent_of_heat": 2.9}, {"branch": 3, "at": "q = (1/13, 0, 0)", "equivalent_wavevectors": 2, "frequency_cm-1": 40, "speed_km_per_s": 5.3, "lifetime_ps": 45, "percent_of_heat": 2.3}, {"branch": 3, "at": "q = (1/13, 1/13, 1/3)", "equivalent_wavevectors": 8, "frequency_cm-1": 65, "speed_km_per_s": 5.7, "lifetime_ps": 12, "percent_of_heat": 1.9}, {"branch": 2, "at": "q = (1/13, 1/13, 1/3)", "equivalent_wavevectors": 8, "frequency_cm-1": 40, "speed_km_per_s": 3.5, "lifetime_ps": 29, "percent_of_heat": 1.8}, {"branch": 3, "at": "q = (0, 0, 1/3)", "equivalent_wavevectors": 2, "frequency_cm-1": 35, "speed_km_per_s": 6.4, "lifetime_ps": 30, "percent_of_heat": 1.5}, {"branch": 3, "at": "q = (1/13, 0, 1/3)", "equivalent_wavevectors": 4, "frequency_cm-1": 50, "speed_km_per_s": 5.3, "lifetime_ps": 18, "percent_of_heat": 1.4}], "heat_capacity_weighted_anharmonic_linewidth_percent_of_frequency": 2.3, "cubic_forces_at_classical_thermal_displacements_percent_of_harmonic": 16, "four_phonon_percent_of_heat_carrying_phonons_scattering": 5, "tunnelling_percent_of_conductivity": 5}, "ground_state": {"method": "r²SCAN", "program": "dft", "energy_above_hull_meV_per_atom": 3, "magnetic_order": "antiferromagnetic"}, "notes_on_the_results": {"notes": ["The forces are those of the antiferromagnetic state that was calculated, at 0 K. Its spins then have less symmetry than the crystal, so the fit averages the force constants over their domains, and misses the harmonic forces by 1.1%. Heat that the spins carry is left out, and so is their scattering of phonons. That scattering would lower the lattice's part, above all where the spins are disordered. In our test at 300 K, MnF₂, MnO and MnTe, and NiO and Fe₂O₃ with a U, came out at 0.7 to 1.4 times their measured conductivities, but Cr₂O₃ at 3.4 times.", "The conductivity would be 5% higher without four-phonon scattering, and 1% lower in the relaxation-time approximation.", "Our own correction for the longest sound waves, which phono3py's mesh samples poorly, gives 12% of the conductivity.", "Tunnelling isn't calculated again for the mean values without four-phonon scattering, with one isotope of each element and in grains, but is held at 0.40 W/(m K).", "By the fitted force constants, the lowest optical mode at Γ is 85 cm⁻¹, moving the atoms mostly along a, with 58% of its kinetic energy on Sr (58% on Sr2), 26% on Cu and 16% on O; and the lowest mode of the waves that double the cell, at the zone-boundary point q = (0, 0, 1), is 43 cm⁻¹, moving the atoms mostly along a, with 52% of its kinetic energy on Sr (35% on Sr1 and 18% on Sr2), 31% on Cu and 17% on O.", "A separate calculation of its harmonic spectrum, by frozen waves, found no imaginary mode at its own wavevectors.", "The remaining notes are on the crystal's structure and ground state.", "Without a U, the gap in r²SCAN of a compound with moments on an open d shell can be several times too narrow."]}, "run_times": {"this_property": ["Drawing of randomly displaced supercells: 2 s on 4 vCPUs (AMD EPYC).", "r²SCAN single point, 68 runs (spin-polarised): from 20 s (60 atoms, 8 k-points) to 1.7 min (100 atoms, 12 k-points) on 16 vCPUs (AMD EPYC), summing to 61 min.", "PBEsol+U single point, 4 runs (20 atoms, spin-polarised): from 7 s (20 k-points, light settings) to 16 s (40 k-points) on 4 vCPUs (AMD EPYC), summing to 45 s.", "PBEsol+U single point, 2 runs (20 atoms, spin-polarised): 18 s (160 k-points) and 28 s (162 k-points) on 16 vCPUs.", "PBEsol+U search for the lowest filling of the orbitals, 2 runs (20 atoms, 10 k-points, spin-polarised, light settings): 4 to 11 s each on 4 vCPUs (AMD EPYC).", "PBEsol+U relaxation (20 atoms, 72 k-points, spin-polarised, 6 steps): 17 s on 16 vCPUs (AMD EPYC).", "PBEsol+U single point with band energies, 3 runs (20 atoms, 162 k-points, spin-polarised): from 20 s (bands at 60 k-points) to 38 s (bands at 149 k-points) on 16 vCPUs (AMD EPYC), summing to 87 s.", "PBEsol+U DFPT permittivity and Born charges with their ground state (20 atoms, 108 k-points, 960-point k-mesh for the field's response in a reduced basis, spin-polarised): 18 min on 32 vCPUs (Intel Xeon).", "phono3py and FourPhonon, phonon Boltzmann transport with three-phonon scattering and randomly sampled four-phonon processes, after a fit of force constants to given forces (10 atoms, 1,014 three-phonon q-points): 5.8 min on 16 vCPUs (AMD EPYC).", "Together these used 28 vCPU-hours."]}}